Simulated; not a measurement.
{"formula": "C20H18CdN2O10", "space_group": "P-1", "property": "electric field gradients and quadrupole couplings", "method": {"name": "r²SCAN+rVV10", "program": "dft", "known_error": "In our tests on 74 crystals, 83 quadrupole couplings of various elements lay typically 10% from the measured ones, and within 25% four times in five, though small ones can be far off."}, "notes": ["The gradients are for atoms at rest. Vzz is the tensor's principal value of largest size. A coupling is the size of eQVzz/h, for the isotope's tabulated quadrupole moment Q (Stone, IAEA, INDC(NDS)-0833, 2021). A site's number counts its element's sites in the structure's order.", "Our tests had no ²H, and no ¹⁴N in a molecule. Where water or a CH₃, NH₃ or NH₄ group turns, a measured coupling is an average, and can be far smaller.", "The remaining notes are on the crystal's structure and ground state.", "The gap in r²SCAN+rVV10 is typically 20 to 30% too narrow, by our tests."], "caution": "Some of these results are doubtful; see the notes after them.", "structure": {"cell": {"a": 7.815, "b": 8.058, "c": 8.281, "alpha": 84.93, "beta": 71.61, "gamma": 86.08}, "sites": [["N", "2i", 0.4489, 0.7743, 0.6341], ["H", "2i", 0.0658, 0.5992, 0.6165], ["H", "2i", 0.0991, 0.6517, 0.3964], ["H", "2i", 0.2042, 0.3175, 0.703], ["H", "2i", 0.2995, 0.1711, -0.0298], ["H", "2i", 0.3007, 1.0117, 0.0946], ["H", "2i", 0.3419, 0.5198, 0.1814], ["H", "2i", 0.3299, 0.8495, 0.6653], ["H", "2i", 0.3933, 0.6851, 0.8855], ["H", "2i", 0.4909, 0.1402, 0.6194], ["Cd", "1a", 0, 0, 0], ["C", "2i", 0.0426, 0.6076, 0.0325], ["C", "2i", 0.0533, 0.9709, 0.5983], ["C", "2i", 0.0846, 0.5481, 0.4935], ["C", "2i", 0.1283, 0.4435, 0.9842], ["C", "2i", 0.129, 0.9856, 0.4113], ["C", "2i", 0.2506, 0.4352, 0.4485], ["C", "2i", 0.2909, 0.324, 0.5723], ["C", "2i", 0.3662, 0.4355, 0.2815], ["C", "2i", 0.4447, 0.2225, 0.5291], ["C", "2i", 0.4857, 0.6743, 0.758], ["O", "2i", 0.0954, 0.7365, 0.0738], ["O", "2i", 0.1211, 0.9341, 0.717], ["O", "2i", 0.2872, 0.0486, 0.9818], ["O", "2i", 0.2821, 0.3779, 0.9632], ["O", "2i", 0.2827, 0.9681, 0.308]], "relaxed_in": "r²SCAN+rVV10", "starting_structure": "a measured one from the Crystallography Open Database"}, "values": {"sites": {"N": {"Vzz_1e21_V_per_m2": 2.01, "asymmetry": 0.45, "Vzz_axis": "at 89° to the line to its nearest atom, an H", "isotope": "14N", "quadrupole_coupling_size_MHz": 0.993, "highest_NQR_line_MHz": 0.858}, "H1": {"Vzz_1e21_V_per_m2": 2.68, "asymmetry": 0.03, "isotope": "2H", "quadrupole_coupling_size_MHz": 0.186, "highest_NQR_line_MHz": 0.14}, "H2": {"Vzz_1e21_V_per_m2": 2.66, "asymmetry": 0.03, "isotope": "2H", "quadrupole_coupling_size_MHz": 0.184, "highest_NQR_line_MHz": 0.139}, "H3": {"Vzz_1e21_V_per_m2": 2.9, "asymmetry": 0.07, "isotope": "2H", "quadrupole_coupling_size_MHz": 0.2, "highest_NQR_line_MHz": 0.154}, "H4": {"Vzz_1e21_V_per_m2": 2.95, "asymmetry": 0.12, "isotope": "2H", "quadrupole_coupling_size_MHz": 0.204, "highest_NQR_line_MHz": 0.159}, "H5": {"Vzz_1e21_V_per_m2": 3.08, "asymmetry": 0.1, "isotope": "2H", "quadrupole_coupling_size_MHz": 0.213, "highest_NQR_line_MHz": 0.165}, "H6": {"Vzz_1e21_V_per_m2": 2.85, "asymmetry": 0.07, "isotope": "2H", "quadrupole_coupling_size_MHz": 0.197, "highest_NQR_line_MHz": 0.151}, "H7": {"Vzz_1e21_V_per_m2": 2.15, "asymmetry": 0.2, "isotope": "2H", "quadrupole_coupling_size_MHz": 0.148, "highest_NQR_line_MHz": 0.118}, "H8": {"Vzz_1e21_V_per_m2": 2.72, "asymmetry": 0.07, "isotope": "2H", "quadrupole_coupling_size_MHz": 0.188, "highest_NQR_line_MHz": 0.144}, "H9": {"Vzz_1e21_V_per_m2": 2.57, "asymmetry": 0.07, "isotope": "2H", "quadrupole_coupling_size_MHz": 0.178, "highest_NQR_line_MHz": 0.137}, "Cd": {"Vzz_1e21_V_per_m2": -6.93, "asymmetry": 0.3}, "C1": {"Vzz_1e21_V_per_m2": 3.49, "asymmetry": 0.53}, "C2": {"Vzz_1e21_V_per_m2": 3.49, "asymmetry": 0.69}, "C3": {"Vzz_1e21_V_per_m2": -1.15, "asymmetry": 0.73}, "C4": {"Vzz_1e21_V_per_m2": 3.39, "asymmetry": 0.37}, "C5": {"Vzz_1e21_V_per_m2": 3.34, "asymmetry": 0.31}, "C6": {"Vzz_1e21_V_per_m2": 4.15, "asymmetry": 0.15}, "C7": {"Vzz_1e21_V_per_m2": 2.98, "asymmetry": 0.12}, "C8": {"Vzz_1e21_V_per_m2": 3.17, "asymmetry": 0.19}, "C9": {"Vzz_1e21_V_per_m2": -3.6, "asymmetry": 0.75}, "C10": {"Vzz_1e21_V_per_m2": -3.54, "asymmetry": 0.85}, "O1": {"Vzz_1e21_V_per_m2": -11.8, "asymmetry": 0.66, "isotope": "17O", "quadrupole_coupling_size_MHz": 7.33, "highest_NQR_line_MHz": 2.05}, "O2": {"Vzz_1e21_V_per_m2": -10.6, "asymmetry": 0.92, "isotope": "17O", "quadrupole_coupling_size_MHz": 6.53, "highest_NQR_line_MHz": 1.75}, "O3": {"Vzz_1e21_V_per_m2": -10.7, "asymmetry": 0.87, "isotope": "17O", "quadrupole_coupling_size_MHz": 6.65, "highest_NQR_line_MHz": 1.8}, "O4": {"Vzz_1e21_V_per_m2": -12.6, "asymmetry": 0.55, "isotope": "17O", "quadrupole_coupling_size_MHz": 7.78, "highest_NQR_line_MHz": 2.22}, "O5": {"Vzz_1e21_V_per_m2": -12.5, "asymmetry": 0.51, "isotope": "17O", "quadrupole_coupling_size_MHz": 7.76, "highest_NQR_line_MHz": 2.22}}}, "ground_state": {"method": "r²SCAN+rVV10", "program": "dft", "energy_above_hull_meV_per_atom": 238, "magnetic_order": "none"}, "notes_on_the_results": {"notes": ["By Löwdin's projections, N's p orbital along the axis of Vzz holds 1.19 electrons, and the two across it 1.36 each on average. These counts move charge from anions to cations, so they compare only between sites with like neighbours, and to about 0.03 electron. In our tests an imbalance of under 0.2 electron followed the gradient poorly.", "Where the asymmetry is near 1, Vzz's sign and axis say little."]}, "run_times": {"this_property": ["r²SCAN+rVV10 single point with electric field gradients (51 atoms, 80 k-points): 20 s on 16 vCPUs (AMD EPYC).", "r²SCAN+rVV10 single point (51 atoms, 80 k-points): 46 s on 16 vCPUs (AMD EPYC).", "Together these used 18 vCPU-minutes."]}}